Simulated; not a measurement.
{"formula": "Zr3Fe", "space_group": "C2/m", "property": "magnetocrystalline anisotropy and orbital moments", "method": {"name": "r²SCAN with spin–orbit coupling, in the projected form, by second variation, summed by tetrahedra", "program": "dft", "known_error": "On 20 ferromagnetic metals in our tests, given their measured structures and orders, it had the measured easy direction for 16 and the anisotropy constant within a factor of two for 10, but another order can reverse its sign. r²SCAN has no unique form for spins that can tilt. On 60 random magnets with small cells, in the DFT code but with smearing, older PAW data and coarser k-meshes, the spin–orbit part in its multicollinear form, which we trust less, differed from the projected form's by a median of 21%, and had the other sign for 6. In the projected form, second variation came within 10% of self-consistent runs for 56 of the 58 of those that had both."}, "notes": ["These values belong to the calculated collinear order, which may well not be the real one, and another order would have others.", "An element's sites are numbered as they come in the structure.", "The remaining notes are on the crystal's structure and ground state.", "r²SCAN puts the magnetic metals Cr, Fe and Co too low in energy beside many of their compounds, so one that has been made can seem unstable, most of all where that element is among its competing phases.", "r²SCAN can give a metal moments that are too large, or that the real one lacks, and can choose the wrong order."], "caution": "The crystal's structure or ground state is in some doubt; see the notes after the results.", "structure": {"cell": {"a": 11.043, "b": 3.307, "c": 8.854, "beta": 91.85}, "sites": [["Zr", "4i", 0.0718, 0, 0.2599], ["Zr", "4i", 0.3594, 0, 0.4363], ["Zr", "4i", 0.3662, 0, 0.0535], ["Fe", "4i", 0.238, 0, 0.7635]], "relaxed_in": "r²SCAN", "starting_structure": "a measured one from the Crystallography Open Database"}, "values": {"anisotropy_constant_MJ_per_m3": 0.11, "anisotropy_energy_meV_per_magnetic_atom": 0.053, "easy_axis": "[0.43 0 1]", "hard_axis": "[1 0 −0.65]", "direction_is_clear_of_the_k_point_error": true, "orbital_moments_μB": {"spins along [0.43 0 1]": {"Zr2": -0.013, "Zr3": -0.013, "Fe": 0.035}, "spins along b": {"Zr2": -0.008, "Zr3": -0.008, "Fe": 0.03}}}, "ground_state": {"method": "r²SCAN", "program": "dft", "energy_above_hull_meV_per_atom": 77, "magnetic_order": "antiferromagnetic"}, "notes_on_the_results": {"notes": ["In the calculated order, spins are parallel out to 3.31 Å, and opposed in all of the Fe–Fe pairs at 4.50 Å and in none at 4.97 Å. The real crystal's pattern can be another.", "Spin–orbit coupling is added to the collinear state by second variation. In r²SCAN the spin moments within atomic spheres are Zr2 ±0.14, Zr3 ±0.22, Fe ±1.71 μB.", "The easiest direction is [0.43 0 1]. Spins along b cost 0.053 meV per magnetic atom more, and along [1 0 −0.65], the hardest, 0.148. The barrier between the first two is K = 0.105 MJ/m³, to within about 0.007 from the k-points and how they are summed.", "In meV per magnetic atom, the energy along b less that along [0.43 0 1] is made of +0.066 from spin–orbit coupling in second variation with smearing, −0.007 from removing the smearing and −0.006 from the dipolar fields between the atoms (without a sample's shape). Half the change in each element's spin–orbit energy is Zr +0.035, Fe +0.030. That splits what two elements cause together equally between them, and would add up to the first part if second order were exact.", "Orbital moments are means over a site's atoms, projected on orthogonalised (Löwdin) atomic orbitals, in second variation, and positive where parallel to the atom's spin.", "The dipolar part is summed over the spin density of the run without spin–orbit coupling. It leaves out each atom's field on itself, taking an atom to be all the points that lie nearest to it.", "In its projected form, r²SCAN sees the spin density only along the direction that is being tested, so a tilt of the spins away from that direction has no exchange field.", "The finest k-mesh has 1,152 points. The directions' energies are summed on it by tetrahedra, which have no smearing but converge more slowly with the k-mesh. The density, the spin and orbital moments and the elements' shares have a Gaussian smearing of 0.1 eV. The PAW data and the cutoff, of 561 eV, are the defaults of the DFT code.", "The anisotropy is for 0 K, and includes the dipolar energy. We haven't tested the orbital moments against measurements. The anisotropy belongs to the distorted crystal, and can be quite different in space group Cmcm, with which the relaxation began.", "The remaining notes are on the crystal's structure and ground state.", "The crystal's relaxation began in space group Cmcm with 8 atoms in the primitive cell, and didn't keep that symmetry.", "Against the structure on which the magnetic orders were first compared, the lowest one's relaxation strains the crystal by up to 1.6% and shifts atoms by up to 0.12 Å."]}, "run_times": {"this_property": ["r²SCAN single point (16 atoms, 144 k-points, spin-polarised): 37 s on 8 vCPUs (Intel Xeon).", "NumPy and SciPy, dipolar sum over the spin density: 5 s on 8 vCPUs (Intel Xeon).", "r²SCAN single point with force-theorem magnetic anisotropy, continued from the converged state (16 atoms, 144 k-points, 1,152-point k-mesh for the non-self-consistent bands, spin-polarised): 7.8 min on 8 vCPUs (Intel Xeon).", "Together these used 68 vCPU-minutes."]}}